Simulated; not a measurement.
{"formula": "RbK2MgBr5", "space_group": "Immm", "property": "Bader charges", "method": {"name": "r²SCAN+rVV10, with Bader's analysis of the density", "program": "our DFT code", "known_error": "In our tests on over 100 crystals, our DFT code's and VASP's mean charges of an element differed by 0.01 e in the median, and by about 0.3 e at most, in perchlorates, where our DFT code's match a calculation with all the electrons."}, "notes": ["A Bader charge is not an oxidation state: in a salt it's usually smaller, and in an alloy it also counts how the atoms share the space.", "Our own script averages the atoms' charges, and gives any maximum of the density on a bond between two like atoms of a non-metal or metalloid to those atoms.", "The remaining notes are on the crystal's structure and ground state.", "The gap of a halide in r²SCAN+rVV10 is typically 25 to 35% too narrow, by our tests."], "structure": {"cell": {"a": 5.127, "b": 7.65, "c": 15.363}, "sites": [["Rb", "2a", 0, 0, 0], ["K", "4j", 0.5, 0, 0.2927], ["Mg", "2c", 0.5, 0.5, 0], ["Br", "2d", 0.5, 0, 0.5], ["Br", "8l", 0, 0.2459, 0.3744]], "relaxed_in": "r²SCAN+rVV10", "starting_structure": "a calculated one from the Alexandria database"}, "values": {"mean_charges_e": {"Rb": 0.88, "K": 0.85, "Mg": 1.72, "Br": -0.86}, "mean_basin_volumes_Å3": {"Rb": 30.9, "K": 21.9, "Mg": 5.8, "Br": 41.6}}, "ground_state": {"method": "r²SCAN+rVV10", "program": "our DFT code", "energy_above_hull_meV_per_atom": 26, "magnetic_order": "none"}, "notes_on_the_results": {"notes": ["The basins leave out 4% of the cell, where the density is under 0.001 electrons per bohr³."]}, "run_times": {"this_property": ["Our DFT code, r²SCAN+rVV10 single point with Bader charges (9 atoms, 135 k-points): 18 s on 4 vCPUs (Intel Xeon)."]}}